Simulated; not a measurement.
{"formula": "Ta2NbV", "space_group": "P4/mmm", "property": "relaxed structure and formation energy", "method": {"name": "r²SCAN", "program": "dft", "known_error": "On magnetic metals in our tests, it missed measured formation enthalpies by 0.08 eV per atom and volumes by 2% on average. Its competing phases and elements may have used any of our builds. Put on one zero, their energies agreed within 0.13 meV per atom in nine of ten, but about one magnetic run in fifty ended in another state."}, "notes": ["A learned potential took the relaxation's first steps, and DFT finished it. No distortion of lower symmetry was looked for, except any that an order of spins or orbitals brings, so the crystal may be unstable against one.", "The values with spin–orbit coupling rest on a further run, with no atom moved and the spins started along c. All the others leave it out.", "The hull is built from a list of measured and predicted phases of these elements, in the same method. Most of those were relaxed by a learned potential and then loosely by DFT, which in a few left the potential's cell as it was.", "In our tests the cohesive energies of 22 transition metals missed by 0.4 eV per atom on average, and a compound carries its elements' errors in proportion.", "The states at the Fermi level are averaged over about 0.1 eV.", "The formation energy is relative to bcc Ta, bcc Nb and bcc V.", "Our list of phases has no other structure of this formula, so none was compared.", "r²SCAN can give a metal moments that are too large, or that the real one lacks, and can choose the wrong order."], "values": {"formation_energy_eV_per_atom": 0.008, "energy_above_hull_meV_per_atom": 63, "cohesive_energy_eV_per_atom": 6.75, "band_gap_eV": 0.0, "states_at_fermi_level_per_eV_per_atom": 1.23, "unenhanced_sommerfeld_coefficient_mJ_per_K2_per_mol_of_atoms": 2.89, "density_g_per_cm3": 12.27, "volume_Å3_per_atom": 17.11, "magnetic_order": "antiferromagnetic", "kind_of_order_is_decided_in_this_method": true, "net_moment_μB_per_formula_unit": 0.0, "formation_energy_with_spin_orbit_eV_per_atom": 0.002, "band_gap_with_spin_orbit_eV": 0.0, "states_at_fermi_level_with_spin_orbit_per_eV_per_atom": 1.23, "dimensions_of_bonding": 3, "is_polar": false, "nearest_neighbours_Å": {"Ta–V": 2.78, "Ta–Nb": 2.85}, "neighbours": {"Ta": "4 V at 2.78 Å, 4 Nb at 2.85 Å and 6 Ta (1 at 3.08, 4 at 3.27 and 1 at 3.33 Å)", "Nb": "8 Ta at 2.85 Å, 2 V at 3.21 Å and 4 Nb at 3.27 Å", "V": "8 Ta at 2.78 Å, 2 Nb at 3.21 Å and 4 V at 3.27 Å"}, "lowest_mixture_of_other_formulas": [{"formula": "Ta2Nb3", "space_group": "C2/m", "share_of_atoms": 0.417, "formation_energy_eV_per_atom": -0.005, "structure_is_by_analogy": true}, {"formula": "TaV2", "space_group": "P6_3/mmc", "share_of_atoms": 0.375, "formation_energy_eV_per_atom": -0.136, "structure_is_by_analogy": true}, {"formula": "Ta", "space_group": "P-42_1m", "share_of_atoms": 0.208, "formation_energy_eV_per_atom": -0.01, "lies_below_the_elements_reference": true, "structure_is_from": "the Materials Project"}], "energy_above_that_mixture_meV_per_atom": 63}, "structure": {"cell": {"a": 3.268, "c": 6.411}, "sites": [["Ta", "2g", 0, 0, 0.2595], ["Nb", "1c", 0.5, 0.5, 0], ["V", "1d", 0.5, 0.5, 0.5]], "relaxed_in": "r²SCAN", "before_relaxation": {"source": "a calculated one from the Alexandria database", "space_group": "P4/mmm", "cell": {"a": 3.233, "c": 6.542}, "sites": [["Ta", "2g", 0, 0, 0.2628], ["Nb", "1c", 0.5, 0.5, 0], ["V", "1d", 0.5, 0.5, 0.5]]}}, "notes_on_the_results": {"notes": ["The TaV₂ in the mixture lies 15 meV per atom below a measured form, which is in space group Fd-3m (COD 1527465)."]}, "run_times": {"relaxation_and_ground_state": ["The learned potential PET-OMat, first guess at the structure, which DFT may not use (4 atoms): 11 s on 4 vCPUs (AMD EPYC).", "r²SCAN single point, 10 runs: from 12 s (4 atoms, 128 k-points, spin-polarised) to 48 s (8 atoms, 800 k-points, spin-polarised) on 4 vCPUs (Intel Xeon), summing to 3.2 min.", "r²SCAN single point (16 atoms, 128 k-points, spin-polarised, light settings): 33 s on 16 vCPUs (Intel Xeon).", "r²SCAN relaxation (4 atoms, 512 k-points, spin-polarised, 5 steps): 27 s on 4 vCPUs (Intel Xeon).", "r²SCAN relaxation, 3 runs (spin-polarised): from 19 s (8 atoms, 800 k-points, 4 steps) to 22 s (4 atoms, 3,072 k-points, 4 steps) on 16 vCPUs (Intel Xeon), summing to 62 s.", "r²SCAN single point with band energies (8 atoms, 800 k-points, bands at 153 k-points, spin-polarised): 18 s on 16 vCPUs (Intel Xeon).", "r²SCAN single point with density of states (8 atoms, 147 k-points, 1,176-point k-mesh for the density of states, spin-polarised): 15 s on 16 vCPUs (Intel Xeon).", "r²SCAN+SOC single point with density of states (8 atoms, 147 k-points, 1,176-point k-mesh for the density of states): 24 s on 16 vCPUs (Intel Xeon).", "Together these used 56 vCPU-minutes."]}}